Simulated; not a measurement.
{"formula": "AlTi4N3", "space_group": "P6_3/mmc", "property": "the optical frequencies, with the atoms that move in each", "method": {"name": "lattice dynamics at Γ, starting from the crystal as relaxed in r²SCAN+rVV10", "program": "our DFT code", "run_in": "r²SCAN+rVV10", "as_run": ["Our DFT code calculated the vibrations at Γ from displacements in r²SCAN+rVV10, for the relaxed crystal."], "in_general": "The harmonic frequencies at the zone centre of the primitive cell are calculated in the ground state's own method and magnetic order, for a metal or an insulator. They leave out the longitudinal shift, anharmonicity and the rest of the zone, so they can't show that a crystal is stable. Against 15 or more crystals' measurements, r²SCAN's and HSE06's highest frequency was typically 2 or 3% off, more if soft. Our DFT code gives the force constants, or VASP the forces on displaced atoms, from which our own scripts take them. The scripts impose the crystal's symmetry and the acoustic sum rule, and find the modes."}, "notes": ["Our DFT code calculated the vibrations at Γ from displacements in r²SCAN+rVV10, for the relaxed crystal."], "structure": {"cell": {"a": 2.974, "c": 23.366}, "sites": [["Al", "2c", "1/3", "2/3", 0.25], ["Ti", "4e", 0, 0, 0.1544], ["Ti", "4f", "1/3", "2/3", 0.0539], ["N", "2a", 0, 0, 0], ["N", "4f", "1/3", "2/3", 0.6052]], "relaxed_in": "r²SCAN+rVV10", "starting_structure": "a measured one from the Crystallography Open Database"}, "values": {"lowest_optical_vibration_at_Γ_in_cm⁻¹": 71, "highest_vibration_at_Γ_without_the_longitudinal_shift_in_cm⁻¹": 620}, "notes_on_the_results": {"notes": ["Optical vibrations at Γ in cm⁻¹, each with the element that has the largest share of its kinetic energy: 71 (×2, 81% Ti), 100 (×2, 63% Ti), 107 (81% Ti), 145 (×2, 88% Ti), 159 (66% Ti), 164 (×2, 63% Al), 189 (×2, 62% Al), 214 (×2, 97% Ti), 221 (×2, 71% Ti), 230 (88% Ti), 236 (×2, 100% Ti), 237 (×2, 91% Ti), 284 (49% Al), 342 (61% Al), 351 (96% Ti), 386 (58% Ti), 408 (100% Ti), 417 (86% Ti), 506 (×2, 89% N), 506 (×2, 89% N), 566 (82% N), 567 (83% N), 578 (88% N), 581 (88% N), 587 (×2, 89% N), 588 (×2, 89% N), 597 (×2, 88% N), 599 (×2, 88% N), 611 (95% N), 620 (95% N).", "Each element's frequency in cm⁻¹, if one of its atoms moved in every primitive cell, all in step, with the other atoms held, as a root mean square over sites and directions: Al 232, Ti 275 and N 542. That leaves out the forces between an atom and its own copies, the nearest 3.0 Å away, so an atom that moved alone could be far faster. The root mean square of all the frequencies at Γ, with the three acoustic ones as zero, is 393 cm⁻¹."]}, "run_times": {"this_calculation": ["Our DFT code, r²SCAN+rVV10 finite-difference Γ-point phonons with their ground state (16 atoms, 867 k-points): 3.4 min on 16 vCPUs (AMD EPYC)."]}}